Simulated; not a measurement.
{"material": "amorphous SiO₂/largely crystalline HfO₂ with an oxide layer of 50% P and 50% Zr", "family": "dipole layers between amorphous silica and largely crystalline hafnia", "design": {"dopant": "Zr", "codopant": "P", "share": 50}, "added_cations_1e14_per_cm2": {"P": 3.63, "Zr": 3.63}, "method": "Learned potentials made this structure. NEP89 quenched the two films, and PET-MAD relaxed them, and then, with every mass set to 25 u, melted the middle of the stack at 5000 K, held it at 3200 K for 4.5 ps, cooled it to 1400 K in 9 ps and then to 100 K, and relaxed it. r²SCAN at 500 eV (PAW, Γ point, dipole correction) then relaxed it for up to 12 steps, towards 0.12 eV/Å. Atoms tagged 0 stayed where the potentials put them, and those tagged 2 moved as one body. The undoped stacks' and crystalline oxides' values were calculated beforehand in the DFT code, with the same PAW files. A threshold shift is the vacuum step of a blank, which is the same stack with a layer of HfO₂, less this stack's. In trials with P alone, no chain of bonds joined the silica to the hafnia in 3 of 16 cells. The shift of such a cell is that of two separate faces with the oxide between them, and not of a bonded gate stack.", "check_against_measurements": "This method missed its check: for six elements, differences between mean shifts were 0.32 V off, where 0.25 was allowed and predicting no change gives 0.44. That supports a large change's direction, and not its size. The other quantities are unchecked. No measured shift was compared for P. No measured shift was compared for Zr.", "limits": "There is no silicon channel, gate metal or fixed charge, and the layer was put at the interface by hand. The potentials have no explicit long-range electrostatics. PET-MAD's energies favour large dipoles more than r²SCAN's do, so it probably exaggerates differences between layers. The slab's free faces can set its gap. The melt's height is fixed by an assumed volume for each oxide, which the added thickness mostly repeats.", "note": "This is one small glass. Its step scatters from glass to glass by 0.6 to 1.2 V, depending on the layer, so only the mean of many is a prediction. A state's shares are as the DFT code divides it among the atoms, and another division would give other shares.", "zero_of_the_shifts": "The blank only adds HfO₂ to HfO₂, which should shift nothing, yet its vacuum step lies 0.26 ± 0.05 V from that of the stack with no layer, for an unknown cause. So the zero of these shifts is unsure by about that much, and those from the blank were mostly more negative than the measured ones.", "threshold_shift_of_all_cells_V": {"mean": -0.347, "standard_error": 0.082, "cells": 127, "mean_from_the_stack_with_no_layer": -0.082}, "r2SCAN": {"vacuum_step_hafnia_less_silica_eV": -0.517, "slab_gap_eV": 4.449, "highest_filled_state_shares": {"O": 0.96, "Si": 0.0, "Hf": 0.04, "P": 0.0, "Zr": 0.0}, "lowest_empty_state_shares": {"O": 0.38, "Si": 0.0, "Hf": 0.46, "P": 0.01, "Zr": 0.15}, "threshold_shift_V": -1.027, "largest_force_left_eV_per_angstrom": 0.092, "dopants": {"P": {"effective_coordination_number": 3.97, "oxygen_bond_angstrom": 1.535, "share_of_its_oxygens_on_Si": 0.38, "share_of_its_oxygens_on_Hf": 0.12}, "Zr": {"effective_coordination_number": 4.89, "oxygen_bond_angstrom": 2.04, "share_of_its_oxygens_on_Si": 0.24, "share_of_its_oxygens_on_Hf": 0.38}}, "Si_O_Si_bridges": 42, "oxygens_on_one_Si": 12, "O_O_bonds": 0}, "structure_from_the_learned_potentials": {"cell_angstrom": [10.5, 10.5, 30.0], "elements": "O Si Si Si O O O Si O O O O O O O Si O O Si Si O O Si O O Si O O Si O Si O Si O Si O O O Si O O O O O Si Si O O O Si O O O O Si O O Si O O O O O Si O Si O Si Si Si O O O O O Hf O Hf O O Hf Hf Hf Hf Hf O O O Hf O O O O Hf O Hf O O O O O O O O O O O O O Hf O Hf Hf O Hf Hf O O O O Hf Hf O O O Hf O O Hf O Hf Hf Hf O O O Hf O O O O Hf O O O O P Zr O O P Zr Zr O O O O O O O O O Zr O O O P O O P", "tags": "11101010011010101100010010001110100001111110111101101010100001010011101011112111111121212122222122121222122212212221111121112221112222112212212111111111111111111111111111", "positions_angstrom": [[2.283, 7.195, 14.496], [6.322, 9.736, 10.409], [3.247, 6.521, 13.372], [6.634, 8.382, 7.585], [3.802, 1.999, 11.382], [3.826, 2.789, 8.9], [7.176, 0.588, 10.389], [9.465, 2.589, 8.352], [0.504, 2.255, 7.889], [6.157, 5.358, 15.718], [0.246, 5.636, 10.686], [0.215, 10.23, 7.846], [6.547, 8.72, 11.668], [9.564, 5.928, 6.165], [4.785, 10.209, 10.522], [0.152, 10.073, 6.211], [10.212, 3.451, 15.003], [8.267, 6.41, 10.069], [8.408, 1.641, 5.916], [4.251, 2.934, 7.36], [5.741, 6.997, 7.587], [5.804, 2.465, 14.67], [5.97, 5.375, 7.508], [7.142, 5.053, 6.444], [5.773, 6.349, 10.957], [5.689, 0.572, 6.178], [8.088, 7.968, 7.042], [10.138, 7.206, 8.476], [8.48, 1.217, 11.042], [2.469, 6.232, 11.962], [6.969, 5.476, 10.298], [8.391, 1.663, 7.551], [2.856, 2.5, 10.174], [6.766, 9.087, 9.027], [2.854, 0.858, 6.224], [1.548, 0.157, 5.551], [4.211, 0.313, 5.508], [1.685, 1.333, 9.96], [9.834, 6.826, 10.029], [7.581, 4.283, 13.903], [7.382, 4.29, 11.288], [8.922, 8.33, 13.304], [2.125, 3.87, 10.634], [4.683, 4.481, 7.061], [1.217, 7.113, 15.721], [5.818, 7.376, 12.22], [6.681, 6.694, 13.391], [9.243, 2.175, 9.94], [3.076, 2.492, 6.298], [8.043, 3.582, 12.547], [9.664, 3.726, 12.532], [6.43, 4.784, 8.943], [10.075, 8.129, 10.95], [9.149, 4.119, 7.956], [7.19, 5.71, 14.545], [2.651, 0.53, 7.834], [4.371, 7.6, 12.888], [9.586, 7.378, 6.942], [9.504, 0.503, 5.517], [8.792, 3.213, 5.517], [6.974, 1.133, 5.327], [3.048, 10.184, 12.464], [6.045, 9.573, 6.672], [4.239, 0.502, 11.826], [5.433, 1.809, 7.214], [8.686, 4.574, 6.462], [9.387, 0.015, 11.596], [9.921, 9.121, 12.207], [1.489, 5.031, 11.546], [1.196, 0.878, 8.468], [7.901, 2.004, 12.348], [10.424, 8.464, 6.045], [8.583, 2.75, 21.025], [3.136, 4.495, 16.766], [1.478, 2.76, 20.902], [8.419, 6.67, 19.094], [10.21, 1.38, 22.858], [3.182, 4.198, 20.578], [5.069, 8.065, 20.952], [3.617, 5.824, 19.466], [3.078, 9.239, 17.236], [10.349, 4.121, 20.526], [10.09, 9.259, 20.482], [6.388, 9.783, 20.737], [6.71, 5.159, 24.246], [8.714, 5.245, 20.516], [4.961, 9.111, 24.611], [4.981, 3.4, 20.989], [4.961, 7.743, 23.14], [4.235, 2.401, 16.793], [3.205, 3.909, 22.66], [6.709, 6.627, 22.852], [10.213, 3.908, 22.663], [10.209, 5.158, 24.249], [3.207, 1.38, 22.855], [8.464, 1.505, 19.133], [4.957, 3.862, 24.611], [1.462, 9.108, 24.612], [1.428, 8.093, 21.0], [10.208, 6.628, 22.856], [4.779, 0.322, 21.056], [1.462, 3.861, 24.623], [1.459, 1.05, 24.673], [8.459, 1.054, 24.672], [5.418, 0.632, 12.999], [8.456, 6.306, 24.67], [6.716, 3.906, 22.663], [4.96, 1.052, 24.665], [1.61, 2.473, 17.107], [4.96, 2.493, 23.139], [6.717, 9.156, 22.657], [1.304, 1.418, 19.242], [1.459, 7.742, 23.138], [1.458, 6.304, 24.67], [8.46, 7.745, 23.138], [1.657, 6.777, 19.42], [7.008, 2.842, 18.962], [0.765, 5.047, 18.707], [0.794, 1.96, 13.345], [1.424, 0.125, 20.827], [10.21, 10.405, 24.243], [3.181, 9.681, 20.608], [3.049, 3.002, 18.925], [3.167, 8.249, 19.128], [3.211, 6.628, 22.856], [6.712, 10.408, 24.242], [10.212, 9.157, 22.656], [8.234, 0.084, 20.543], [6.876, 4.038, 20.476], [8.41, 8.034, 20.897], [1.459, 2.495, 23.147], [8.462, 2.497, 23.145], [3.209, 10.404, 24.242], [8.465, 3.862, 24.622], [2.817, 0.205, 18.638], [5.638, 9.473, 18.907], [3.208, 5.157, 24.247], [6.713, 1.379, 22.852], [4.737, 8.19, 16.977], [4.961, 6.305, 24.673], [8.463, 9.111, 24.613], [5.146, 7.328, 18.984], [3.209, 9.156, 22.655], [7.644, 0.418, 17.666], [3.57, 1.529, 14.392], [10.238, 0.191, 18.955], [8.959, 7.988, 14.818], [6.569, 9.472, 16.996], [10.106, 2.793, 18.835], [2.172, 9.966, 15.669], [3.006, 3.075, 17.376], [1.878, 0.278, 13.923], [10.357, 4.288, 17.07], [5.412, 0.057, 15.47], [3.921, 5.164, 13.966], [0.667, 9.436, 13.105], [0.679, 5.648, 15.92], [6.416, 5.836, 19.588], [10.242, 7.699, 19.102], [8.004, 8.885, 15.54], [1.278, 4.413, 13.109], [7.125, 7.729, 18.012], [4.697, 4.049, 15.409], [1.468, 5.397, 20.989], [8.813, 5.276, 17.653], [1.812, 7.625, 17.142], [0.239, 3.35, 13.602], [10.391, 8.08, 15.363], [8.56, 6.494, 15.008], [5.057, 1.141, 14.455]]}, "structure_after_r2SCAN": {"cell_angstrom": [10.5, 10.5, 30.0], "elements": "O Si Si Si O O O Si O O O O O O O Si O O Si Si O O Si O O Si O O Si O Si O Si O Si O O O Si O O O O O Si Si O O O Si O O O O Si O O Si O O O O O Si O Si O Si Si Si O O O O O Hf O Hf O O Hf Hf Hf Hf Hf O O O Hf O O O O Hf O Hf O O O O O O O O O O O O O Hf O Hf Hf O Hf Hf O O O O Hf Hf O O O Hf O O Hf O Hf Hf Hf O O O Hf O O O O Hf O O O O P Zr O O P Zr Zr O O O O O O O O O Zr O O O P O O P", "tags": "11101010011010101100010010001110100001111110111101101010100001010011101011112111111121212122222122121222122212212221111121112221112222112212212111111111111111111111111111", "positions_angstrom": [[2.409, 7.516, 14.313], [6.351, 9.833, 10.365], [3.351, 6.75, 13.236], [6.634, 8.382, 7.585], [3.816, 2.006, 11.351], [3.826, 2.789, 8.9], [7.102, 0.752, 10.335], [9.465, 2.589, 8.352], [0.504, 2.255, 7.889], [6.299, 5.646, 15.678], [0.348, 5.683, 10.616], [0.215, 10.23, 7.846], [6.693, 8.856, 11.623], [9.564, 5.928, 6.165], [4.789, 10.199, 10.499], [0.152, 10.073, 6.211], [10.241, 3.739, 14.942], [8.335, 6.338, 10.103], [8.408, 1.641, 5.916], [4.251, 2.934, 7.36], [5.741, 6.997, 7.587], [5.806, 2.666, 14.444], [5.97, 5.375, 7.508], [7.142, 5.053, 6.444], [5.842, 6.477, 10.878], [5.689, 0.572, 6.178], [8.088, 7.968, 7.042], [10.138, 7.206, 8.476], [8.443, 1.3, 11.01], [2.574, 6.365, 11.848], [6.978, 5.486, 10.294], [8.391, 1.663, 7.551], [2.859, 2.524, 10.171], [6.766, 9.087, 9.027], [2.854, 0.858, 6.224], [1.548, 0.157, 5.551], [4.211, 0.313, 5.508], [1.68, 1.362, 9.955], [9.873, 6.833, 10.024], [7.633, 4.417, 13.914], [7.256, 4.286, 11.321], [8.998, 8.421, 13.216], [2.199, 3.923, 10.633], [4.683, 4.481, 7.061], [1.404, 7.414, 15.59], [5.95, 7.508, 12.133], [6.826, 6.806, 13.276], [9.235, 2.255, 9.938], [3.076, 2.492, 6.298], [8.046, 3.666, 12.558], [9.654, 3.935, 12.478], [6.43, 4.784, 8.943], [10.131, 8.154, 10.905], [9.149, 4.119, 7.956], [7.335, 5.9, 14.488], [2.651, 0.53, 7.834], [4.503, 7.792, 12.761], [9.586, 7.378, 6.942], [9.504, 0.503, 5.517], [8.792, 3.213, 5.517], [6.974, 1.133, 5.327], [3.056, 10.215, 12.447], [6.045, 9.573, 6.672], [4.247, 0.509, 11.793], [5.433, 1.809, 7.214], [8.686, 4.574, 6.462], [9.306, 0.02, 11.41], [9.933, 9.212, 12.094], [1.597, 5.142, 11.488], [1.196, 0.878, 8.468], [8.001, 2.07, 12.378], [10.424, 8.464, 6.045], [8.763, 3.234, 20.834], [3.41, 4.902, 16.649], [1.647, 3.26, 20.716], [8.598, 7.145, 18.975], [10.39, 1.912, 22.676], [3.346, 4.664, 20.401], [5.247, 8.547, 20.764], [3.795, 6.27, 19.283], [3.286, 9.621, 17.068], [10.516, 4.601, 20.358], [10.276, 9.738, 20.307], [6.541, 10.251, 20.53], [6.89, 5.691, 24.064], [8.887, 5.732, 20.387], [5.141, 9.643, 24.428], [5.155, 3.876, 20.811], [5.141, 8.275, 22.958], [4.323, 2.716, 16.604], [3.386, 4.44, 22.478], [6.89, 7.158, 22.67], [10.393, 4.44, 22.481], [10.389, 5.689, 24.067], [3.388, 1.911, 22.673], [8.619, 1.962, 18.923], [5.137, 4.393, 24.429], [1.642, 9.639, 24.43], [1.614, 8.601, 20.812], [10.389, 7.159, 22.674], [4.951, 0.8, 20.856], [1.642, 4.392, 24.441], [1.639, 1.582, 24.491], [8.64, 1.586, 24.49], [5.434, 0.697, 12.947], [8.636, 6.837, 24.488], [6.897, 4.438, 22.481], [5.141, 1.584, 24.483], [1.756, 2.966, 16.957], [5.14, 3.024, 22.957], [6.897, 9.688, 22.475], [1.475, 1.871, 19.077], [1.639, 8.274, 22.955], [1.639, 6.836, 24.488], [8.64, 8.276, 22.956], [1.824, 7.236, 19.244], [7.185, 3.315, 18.763], [0.955, 5.477, 18.555], [0.753, 2.16, 13.299], [1.616, 0.634, 20.669], [10.39, 10.936, 24.061], [3.353, 10.155, 20.415], [3.253, 3.407, 18.77], [3.335, 8.697, 18.953], [3.392, 7.16, 22.674], [6.892, 10.939, 24.06], [10.392, 9.688, 22.474], [8.372, 0.57, 20.336], [7.052, 4.498, 20.297], [8.595, 8.535, 20.73], [1.639, 3.027, 22.964], [8.642, 3.028, 22.962], [3.389, 10.936, 24.06], [8.645, 4.394, 24.439], [2.944, 0.627, 18.431], [5.74, 9.969, 18.691], [3.389, 5.688, 24.065], [6.894, 1.91, 22.67], [4.913, 8.503, 16.834], [5.142, 6.836, 24.491], [8.643, 9.642, 24.431], [5.303, 7.744, 18.818], [3.389, 9.688, 22.473], [7.842, 0.864, 17.426], [3.554, 1.716, 14.22], [10.412, 0.649, 18.792], [9.079, 8.179, 14.742], [6.735, 9.888, 16.861], [10.262, 3.236, 18.658], [2.172, 10.223, 15.569], [3.175, 3.489, 17.232], [1.866, 0.468, 13.824], [10.489, 4.679, 16.951], [5.351, 0.342, 15.44], [4.029, 5.403, 13.841], [0.645, 9.664, 12.974], [0.922, 5.923, 15.75], [6.597, 6.278, 19.421], [10.425, 8.17, 18.939], [8.125, 9.105, 15.424], [1.313, 4.592, 13.047], [7.297, 8.219, 17.939], [4.874, 4.335, 15.267], [1.642, 5.894, 20.822], [9.009, 5.756, 17.539], [2.026, 7.954, 16.985], [0.244, 3.567, 13.542], [10.512, 8.314, 15.266], [8.705, 6.677, 14.945], [5.033, 1.349, 14.331]]}, "run_times": ["melt and quench of 2 cells with the learned potential PET-MAD, 64 runs (170 atoms): 2,089 to 5,265 s each on 4 vCPUs (AMD EPYC, Intel Xeon).", "r²SCAN relaxation, 128 runs (170 atoms): 126 to 1,198 s each on 16 vCPUs (AMD EPYC, Intel Xeon).", "HSE06 single point, 4 runs (170 atoms): 763 to 935 s each on 16 vCPUs (Intel Xeon)."]}